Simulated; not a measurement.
{"formula": "Mn(HF2)2", "space_group": "Fddd", "property": "electric field gradients and quadrupole couplings", "method": {"name": "r²SCAN+U (U = 1.7 eV on Mn)", "program": "dft", "known_error": "In our tests on 74 crystals, none a known magnet or with a U, 83 quadrupole couplings lay typically 10% from the measured ones, but small ones can be far off, and in four salts with nearly degenerate d orbitals Fe's Mössbauer splittings were mostly 1.6 to 3 times too large."}, "notes": ["The gradients are for atoms at rest. Vzz is the tensor's principal value of largest size. A coupling is the size of eQVzz/h, for the isotope's tabulated quadrupole moment Q (Stone, IAEA, INDC(NDS)-0833, 2021).", "The gradients are those of the magnetic state, whose order, uneven filling of the orbitals or slight distortion can give a site a gradient or an asymmetry that the structure's symmetry forbids. Where it makes a site's atoms differ, the largest is given. An NQR line leaves out the hyperfine field of that order, which would split it.", "Our tests had no ²H.", "The remaining notes are on the crystal's structure and ground state.", "In our tests on five chlorides and bromides, the gap in r²SCAN with a U was up to 1.5 eV too narrow. We have tested no fluoride, whose gap may be several eV too narrow.", "r²SCAN+U can choose the wrong magnetic order, or give one to a crystal that really has none."], "values": {"sites": {"Mn": {"Vzz_1e21_V_per_m2": -1.43, "asymmetry": 0.1, "Vzz_axis": "along b", "isotope": "55Mn", "quadrupole_coupling_size_MHz": 11.4, "highest_NQR_line_MHz": 3.41}, "H": {"Vzz_1e21_V_per_m2": 0.88, "asymmetry": 0.01, "isotope": "2H", "quadrupole_coupling_size_MHz": 0.061, "highest_NQR_line_MHz": 0.046}, "F": {"Vzz_1e21_V_per_m2": 10.6, "asymmetry": 0.71}}}, "structure": {"origin_choice": 2, "cell": {"a": 5.436, "b": 9.578, "c": 9.992}, "sites": [["Mn", "8a", 0.125, 0.125, 0.125], ["H", "16g", 0.125, 0.125, 0.5054], ["F", "32h", 0.0388, 0.3013, 0.9917]], "relaxed_in": "r²SCAN+U (U = 1.7 eV on Mn)", "starting_structure": "a calculated one, made by putting other elements into a structure from the Materials Project or the Crystallography Open Database and relaxing it with the learned potential PET-OMat"}, "ground_state": {"method": "r²SCAN+U", "program": "dft", "energy_above_hull_meV_per_atom": 0, "magnetic_order": "antiferromagnetic"}, "notes_on_the_results": {"notes": ["By Löwdin's projections, Mn's d orbitals hold 5.16 electrons, and dxy + dx²−y² − (dxz + dyz)/2 − dz² is −0.01, with z along the axis of Vzz. These counts move charge from anions to cations, so they compare only between sites with like neighbours, and to about 0.03 electron. A positive imbalance makes Vzz more positive, but uneven p orbitals, which aren't counted, often outweigh it."]}, "run_times": {"this_property": ["r²SCAN+U single point with electric field gradients (14 atoms, 7×7×7 k-mesh, spin-polarised): 14 s on 16 vCPUs (Intel Xeon).", "r²SCAN+U single point (14 atoms, 7×7×7 k-mesh, spin-polarised): 23 s on 16 vCPUs (Intel Xeon).", "Together these used 9.9 vCPU-minutes."]}}